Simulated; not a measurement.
{"formula": "CaSO4", "space_group": "I4_1/a", "property": "spin–orbit splittings at the band edges", "method": {"name": "r²SCAN with spin–orbit coupling", "program": "dft", "known_error": "In our tests on 11 semiconductors with no atom heavier than tellurium, r²SCAN's split-off energies were typically 5% under the measured ones (in Carrier and Wei, arXiv:cond-mat/0403409), while its gaps are usually too narrow, and its spin splittings have had only one test against measurement (Sakano et al., arXiv:1205.3005)."}, "notes": ["The bands, and so the gap, were made self-consistent with spin–orbit coupling, with no atom moved.", "The crystal has an inversion, which with time reversal keeps every level twofold, so no band's spins are split.", "Coordinates of k are in the reciprocal axes of the conventional cell.", "The remaining notes are on the crystal's structure and ground state.", "The gap in r²SCAN is typically 20 to 30% too narrow, by our tests."], "structure": {"origin_choice": 2, "cell": {"a": 4.856, "c": 11.601}, "sites": [["Ca", "4a", 0, 0.25, 0.125], ["S", "4b", 0, 0.25, 0.625], ["O", "16f", 0.1071, 0.0197, 0.6958]], "relaxed_in": "r²SCAN", "starting_structure": "a calculated one from the Open Quantum Materials Database"}, "values": {"r²SCAN_gap_without_the_coupling_eV": 6.84, "r²SCAN_gap_with_the_coupling_eV": 6.84, "valence_top_at": "near k = (0.26, 0.22, 0.04)", "conduction_bottom_at": "near k = (0.14, 0.47, 0.02)", "valence_spin_splitting_meV": 0, "valence_spin_splitting_coefficient_α_eV_Å": 0, "conduction_spin_splitting_meV": 0, "conduction_spin_splitting_coefficient_α_eV_Å": 0}, "ground_state": {"method": "r²SCAN", "program": "dft", "energy_above_hull_meV_per_atom": 51, "magnetic_order": "none"}, "notes_on_the_results": {"notes": ["Without the coupling, neither edge is a threefold level that lies clear of the other bands, so no split-off energy is given.", "The remaining notes are on the crystal's structure and ground state.", "The crystal lies 51 meV per atom above another structure of this formula, a measured one (COD 9017811) in space group Cmcm."]}, "run_times": {"this_property": ["r²SCAN+SOC single point with band energies (12 atoms, 75 k-points, with a search for the band edges over many further k-points): 16 s on 16 vCPUs (Intel Xeon)."]}}